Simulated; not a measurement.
{"film": "amorphous InGaZnO₄ (cooled at 3 K/ps)", "defect": "one added H", "method": "Plane-wave PAW DFT in VASP 6.6.1, with the potentials In_d, Ga_d_GW, Zn, O and H, at 450 eV, in a periodic amorphous cell of about 72 metal atoms, made self-consistent at the one k-point (¼, ¼, ¼). Each run begins with a rough one in PBEsol, which in a charged cell gives a BRMIX warning, as it starts from neutral atoms. Every run is a single point at a structure that r²SCAN relaxed in our DFT code, in a cell that a learned potential had quenched. A defect's structure is a minimum from a search about one site. It needn't be the lowest there, nor its charge the stable one. The cell has one defect for about 100 O, and a uniform background cancels any charge. Its O are matched to the perfect film's by the least movement, which also names any vacant site, and a distance from the defect is from the nearest of that site and its H. r²SCAN and LAK are meta-GGAs, and HSE06 is a screened hybrid. A shift is a core electron's binding energy, as XPS sees it, less its element's mean in the perfect cell. An initial-state shift has no hole, and is that of the depth of r²SCAN's 1s level, for the metals too. A shift with the hole comes from the cost in total energy of taking an electron from one atom's O 1s, In 3d, Ga 2p or Zn 2p shell and out of the cell, while the valence electrons relax, without spin, and the atoms and the other core electrons are held. That cost less the 1s level's depth is set against its mean over eight O, or two atoms of that metal, drawn at random from the perfect cell, and the difference is added to the initial-state shift. A defect's cell is aligned with the perfect one on the levels of the half of the atoms that lie furthest from the defect. The atoms described are any hydroxyl's O, the nearest metal to any H on metal and, where electrons are trapped, the nearby metal or pair of metals whose spheres gain most s electrons in r²SCAN. Beside an H, those must also match the metals that hold the electrons in our DFT code. If that leaves no O or no metal, the most changed one is added, which is that within 4 Å whose 1s level the defect moves most, up or down. In, Ga and Zn count as bonded to O within 2.65, 2.35 and 2.5 Å, and to H within 2.45, 2.2 and 2.25, and H to O within 1.3.", "film's_making": "The film is modelled by 8 cubic, periodic and stoichiometric cells of 168 atoms, with no surface and no hydrogen of their own. A learned potential cooled each from a melt, at 3 K/ps from 1,900 to 700 K, at no pressure. r²SCAN relaxed the cells to zero pressure, though a cube keeps a shear stress of about 1 GPa, and aged them: it put a vacancy (neutral, and +2) or a proton at each O, or a hydride beside each metal atom, relaxed, undid that and relaxed again, and kept any form that was over 0.04 eV lower with no O–O or metal–metal bond. A wider search can still find lower ones. A sputtered or ALD film isn't made so, and its structure may differ.", "known_errors": "An initial-state shift can have the wrong sign beside a defect: in our first 450 or so defects, r²SCAN's hole added 0.4 to 1.0 eV at a hydroxyl, and took 0.3 to 1.0 eV from a metal with trapped electrons, 0.2 ± 0.1 from a hydride's metal and 0.1 ± 0.2 from an O beside a vacancy. Beside a charged defect that was alone, with no free carriers, the shifts would be roughly 0.2 eV higher for each positive charge and lower for each negative one, which can be 100% of them, and that isn't added. The few drawn atoms leave the zero of the shifts with a hole unsure by about 0.04 eV, or 8% of a shift of 0.5 eV. In five defects' cells, a cutoff of 600 eV or four k-points moved r²SCAN's shifts by at most 0.01 eV, or 2% of their mean size. Between gases, such shifts were within about 5% of those of PySCF with all electrons, though each metal had only two or three gases. No larger cell was tried, and no second code has repeated a film.", "lab_check": "Against hydroxyls' measured O 1s shifts in eight crystalline hydroxides and oxyhydroxides, r²SCAN's were 14% (0.16 eV) off on average, mostly too small, which passes our bar of 25%. LAK's and HSE06's were 12% off. In amorphous InGaZnO₄, ZnGa₂O₄ and ZnAl₂O₄, seven separations of O 1s from a metal's line, less the same in that metal's own oxide, were 92% (0.23 eV) off in r²SCAN, which misses that bar, though the sources themselves scatter by 0.1 to 0.3 eV. The shifts of metal–metal bonds in GaSe and InSe had the right sign and were 33% too small, but are too few for a test. No shift at a vacancy or a hydride was checked.", "series": "XPS shifts: added H atoms in amorphous InGaZnO₄ (cooled at 3 K/ps)", "cell": {"name": "cell 7, site 105", "atoms_with_no_defect": "In24 Ga24 Zn24 O96", "side_Å": 12.9, "film's_density_g/cm³": 5.88}, "charge": "−1", "hydrogen_is": "a hydroxyl", "atoms_within_4_Å_of_the_defect_or_described_below,_by_their_numbers_in_this_cell,_xyz_in_Å": "H 168: 0.00 0.00 0.00; O 165: 0.53 0.31 0.78; O 113: -0.94 0.00 -1.43; Ga 29: -0.19 2.15 0.73; Ga 38: -0.18 -1.68 -1.85; O 73: 1.32 -1.96 -0.91; In 11: 0.36 -1.33 2.29; O 110: -2.00 1.87 0.43; In 7: 2.75 -0.76 0.03; Ga 42: -2.62 0.74 -0.88; O 140: 0.53 2.72 -0.88; In 15: -0.20 1.79 -2.61; O 139: -1.70 -0.90 2.55; O 105: -0.14 -3.06 1.19; O 95: 2.35 -1.99 1.74; O 166: -3.74 -0.25 0.15; Ga 40: -3.21 -1.17 1.62; O 143: 3.57 0.82 -1.05; O 81: 0.31 3.24 2.04; O 87: -1.36 -3.18 -1.98; In 21: 2.85 1.49 2.57", "about_this_form": ["In r²SCAN this form's highest filled level lies over the conduction edge or within 0.3 eV of it, so in a larger cell the band may take its electrons.", "Its H is bonded as at charge +1, and metals nearby trap the two further electrons. Except in Ga-rich films with no In, such forms nearly always lie over their site's form at +1 in HSE06, even with the Fermi level at the conduction edge.", "The film doesn't go back once this defect is undone, so its changes include a lasting rearrangement."], "atoms": [{"line": "O 1s of atom 165", "is": "a hydroxyl's O", "neighbours_(and_how_many_O_each_metal_has)": "Ga at 1.97 Å (4 O), In at 2.23 Å (5 O), In at 2.58 Å (6 O); H at 0.993 Å", "from_the_defect_Å": 0.99, "in_the_perfect_film": "Ga at 1.95 Å (4 O), In at 2.16 Å (5 O), In at 2.25 Å (5 O), In at 2.34 Å (6 O)", "moved_from_there_Å": 0.81, "initial-state_shift_in_r²SCAN_eV": 1.23, "of_which_the_change_from_the_perfect_film_eV": 0.38, "shift_with_the_hole_eV": {"r²SCAN": 1.53, "LAK": 1.67, "HSE06": 1.53}}, {"line": "In 3d of atom 21", "is": "a metal with a share of the trapped electrons", "neighbours": "O at 2.14, 2.22 and 2.39 Å; nearest metal Ga at 3.22 Å", "from_the_defect_Å": 4.11, "in_the_perfect_film": "O at 2.01, 2.09, 2.17, 2.25 and 2.35 Å; nearest metal Zn at 3.06 Å", "moved_from_there_Å": 1.31, "s_electrons_gained_in_r²SCAN": 0.32, "initial-state_shift_in_r²SCAN_eV": -0.1, "of_which_the_change_from_the_perfect_film_eV": -0.25, "shift_with_the_hole_eV": {"r²SCAN": -0.98, "LAK": -0.95, "HSE06": -1.07}}], "other_atoms_within_4_Å": {"columns": "the atom (and its neighbours), its distance from the defect in Å, its initial-state shift in r²SCAN, and the change in that from the perfect film, in eV", "rows": ["O 113 (InGa2) 1.71 0.85 0.24", "Ga 29 (4 O) 2.28 0.32 -0.32", "Ga 38 (4 O) 2.51 0.28 0.03", "O 73 (In2Ga) 2.53 -0.18 -0.08", "In 11 (5 O) 2.67 0.34 0.05", "O 110 (InGa2) 2.77 0.23 -0.14", "In 7 (6 O) 2.85 0.04 0.10", "Ga 42 (4 O) 2.86 0.57 0.00", "O 140 (InGa2) 2.91 0.57 -0.02", "In 15 (5 O) 3.17 0.39 0.11", "O 139 (InGaZn) 3.20 0.17 -0.21", "O 105 (In2Ga) 3.29 -0.08 0.10", "O 95 (In4, was In4Zn) 3.54 -0.01 -0.04", "O 166 (Ga2Zn) 3.75 0.35 0.04", "Ga 40 (4 O) 3.78 0.13 -0.10", "O 143 (InGa2) 3.81 0.28 0.23", "O 81 (GaZn2, was InGaZn2) 3.84 -0.33 -0.60", "O 87 (Ga2Zn2) 3.98 0.67 0.07"]}, "initial-state_shifts_in_r²SCAN_of_the_cell's_95_O_other_than_a_hydroxyl's": {"mean_change_from_the_perfect_film_of_the_11_within_4_Å_eV": -0.04, "greatest_eV": {"here": 0.94, "at_the_same_sites_in_the_perfect_film": 0.86}, "number_over_+0.8_eV": {"here": 2, "at_the_same_sites_in_the_perfect_film": 1}}, "rough_addition_to_the_shifts_beside_the_defect_if_it_were_alone,_with_no_background_or_free_carriers,_as_a_point_charge_in_the_film's_calculated_static_permittivity_eV": -0.21, "mean_seconds_for_one_hole_on_16_vCPUs,_with_the_last_two_starting_from_r²SCAN's_orbitals": {"the start in PBEsol": 266, "r²SCAN": 460, "LAK": 478, "HSE06": 2842}, "run_times": ["r²SCAN ground state, with core levels and field gradients, in VASP, 2 runs (168 to 169 atoms): 466 to 1,044 s each on 16 vCPUs (AMD EPYC, Intel Xeon).", "single points with a core hole in r²SCAN, then LAK, then HSE06, in VASP, 2 runs (169 atoms): 3,932 to 4,165 s each on 16 vCPUs (Intel Xeon).", "LAK ground state, with core levels and field gradients, in VASP (169 atoms): 666 s on 16 vCPUs (AMD EPYC).", "HSE06 ground state, with core levels and field gradients, in VASP (169 atoms): 2,487 s on 16 vCPUs (AMD EPYC)."]}